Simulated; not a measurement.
{"formula": "CsLiCe2S4", "space_group": "Cmcm", "property": "magnetic ground state among collinear orders", "method": {"name": "r²SCAN+rVV10", "program": "dft", "known_error": "On compounds of Ce, Yb and the actinides in our tests, it told rightly whether a magnet has a net moment or is an antiferromagnet in 29 of 41, and gave moments to 30 of 43 that have no magnetic order. Its competing phases and elements may have used any of our builds. Put on one zero, their energies agreed within 0.13 meV per atom in nine of ten, but about one magnetic run in fifty ended in another state."}, "notes": ["The moments are spins alone, and a site's is that within a sphere whose radius is about 0.4 of its atom's shortest bond.", "r²SCAN leaves the 4f electron of trivalent Ce at the Fermi level, which can make an insulator a metal. A partly filled 4f shell has several states in r²SCAN, and a calculation can end in one that is up to 0.1 eV per atom above the lowest.", "Beside the open 4f shell of trivalent Ce, Eu or Yb, the gap in r²SCAN+rVV10 usually opens at the 4f levels, and was 4 to 8 times too narrow in our tests on five oxides.", "The moment on Ce is the spin alone, without the orbital moment, which opposes the spin and is usually larger."], "caution": "Some of these results are doubtful; see the notes after them.", "structure": {"cell": {"a": 4.222, "b": 14.245, "c": 14.386}, "sites": [["Cs", "4c", 0, 0.1047, 0.25], ["Li", "4c", 0, 0.8285, 0.25], ["Ce", "8f", 0, 0.3664, 0.0588], ["S", "4a", 0, 0, 0], ["S", "4c", 0, 0.4115, 0.25], ["S", "8f", 0, 0.2572, 0.6058]], "relaxed_in": "r²SCAN+rVV10", "starting_structure": "a calculated one from the Alexandria database"}, "values": {"magnetic_order": "antiferromagnetic", "kind_of_order_is_decided_in_this_method": false, "net_moment_μB_per_formula_unit": 0.0, "site_moments_μB": {"Ce": [1.0, -1.0]}, "list_of_orders": [{"order": "spins opposed in none of the Ce–Ce pairs at 4.17 Å, all at 4.22 Å, half at 4.28 Å, all at 5.50 Å and all at 5.93 Å", "energy_meV_per_magnetic_atom": -182}, {"order": "the ground state's order (spins opposed in all of the Ce–Ce pairs at 4.17 Å, none at 4.22 Å, all at 4.28 Å, all at 5.50 Å and all at 5.93 Å)", "energy_meV_per_magnetic_atom": -182}, {"order": "spins opposed in none of the Ce–Ce pairs at 4.17 Å, all at 4.22 Å, half at 4.28 Å, none at 5.50 Å and all at 5.93 Å", "energy_meV_per_magnetic_atom": -182}, {"order": "spins opposed in all of the Ce–Ce pairs at 4.17 Å, none at 4.22 Å, none at 4.28 Å, none at 5.50 Å and all at 5.93 Å", "energy_meV_per_magnetic_atom": -182}, {"order": "parallel spins", "energy_meV_per_magnetic_atom": 0}]}, "ground_state": {"method": "r²SCAN+rVV10", "program": "dft", "energy_above_hull_meV_per_atom": 0}, "notes_on_the_results": {"notes": ["By their coarse meshes of k-points, the list's energies can be several meV off.", "The magnetic order is undecided, since the states that were compared may fill their orbitals differently. The values are for the one that ends lowest. Spins are opposed in all of the Ce–Ce pairs at 4.17 Å and in none at 4.22 Å. The spins form alternating (001) layers, 1.7 to 5.5 Å apart. The pairs that S bridges at over 140° are Ce–S–Ce at 5.50 Å (154°) and 5.93 Å (180°), all opposed.", "This is the lowest state found from 14 collinear starts. The list's distances and energies, per Ce, are from rougher runs with fewer k-points, on the structure relaxed from parallel spins. With the full k-points, and relaxed only where that promised a gain, this state lies 177 meV per Ce below parallel spins. Relaxing this order promised next to no gain, so its structure is the one to which the parallel start relaxed. The order that is lowest in the list has no final run to set against this one, so the pattern of the opposed spins is in doubt. The list leaves out further states, from −182 up. In the list, the state at 0 is a metal.", "In our runs on such 4f spins, the parallel order and the best opposed one mostly lie within a few meV, so a difference this large probably comes from another filling of the 4f orbitals. So the order is in doubt."]}}